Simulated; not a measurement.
{"formula": "Ba3U2PuO9", "space_group": "Cm", "property": "band gap", "method": {"name": "HSE06, without phonons or spin–orbit coupling", "program": "dft", "known_error": "We have no test on such magnets, and in our tests on four magnetic dioxides of actinides HSE06 missed the measured gap by 0.3 eV on average."}, "notes": ["The least direct gap is taken within one spin.", "HSE06 with spin–orbit coupling isn't set up here for magnets.", "Spin–orbit coupling, which is left out, splits a partly filled f shell, and may change this gap markedly.", "Coordinates of k are in the reciprocal axes of the conventional cell.", "The remaining notes are on the crystal's structure and ground state.", "A partly filled 5f shell has several states in r²SCAN, and a calculation can end in one that is up to 0.1 eV per atom above the lowest, with another gap and another ranking of the magnetic orders.", "The ground state's moments on uranium and plutonium are the spins alone, without the orbital moments that spin–orbit coupling brings. The real moments on uranium and plutonium, and their order, may be quite different, or they may vanish.", "r²SCAN puts the filled 5f levels of plutonium too high and the empty ones too low, so the real gap may be much wider than r²SCAN's, as it was by 1.5 to 2 eV in our tests of three dioxides.", "The ground state's two gaps alone don't show whether spin–orbit coupling has inverted the bands.", "r²SCAN+U can choose the wrong magnetic order, or give one to a crystal that really has none.", "With a U, an order of the f orbitals can distort a crystal far more than it really does."], "caution": "The crystal's structure or ground state is in some doubt; see the notes after the results.", "structure": {"cell": {"a": 10.859, "b": 6.231, "c": 7.717, "beta": 90.27}, "sites": [["Ba", "2a", 0, 0, 0], ["Ba", "2a", 0.3258, 0, 0.3407], ["Ba", "2a", 0.6576, 0, 0.6628], ["U", "2a", 0.3327, 0, 0.8382], ["U", "2a", 0.666, 0, 0.1658], ["Pu", "2a", 0.0034, 0, 0.5004], ["O", "2a", 0.2003, 0, 0.6422], ["O", "2a", 0.4647, 0, 0.0468], ["O", "2a", 0.8552, 0, 0.2851], ["O", "4b", 0.1087, 0.2546, 0.3495], ["O", "4b", 0.2219, 0.2465, 0.9694], ["O", "4b", 0.4393, 0.2414, 0.7016]], "relaxed_in": "r²SCAN+U (U = 1 eV on uranium)", "starting_structure": "a calculated one from the Alexandria database"}, "values": {"band_gap_eV": 2.01, "gap_type": "indirect", "valence_top_at": "zone-boundary point k = (0.5, 0.5, 0)", "conduction_bottom_at": "zone-boundary point k = (0, 0, 0.5)", "least_direct_gap_eV": 2.07, "least_direct_gap_at": "zone-boundary point k = (0.5, 0.5, 0)", "band_gap_with_spin_orbit_eV": null, "sizes_of_the_largest_moments_within_atomic_spheres_μB": {"Pu": 4.29, "U": 1.61}}, "ground_state": {"method": "r²SCAN+U", "program": "dft", "energy_above_hull_meV_per_atom": 29, "band_gap_eV": 0.77, "band_gap_with_spin_orbit_eV": 0.51, "magnetic_order": "ferromagnetic", "kind_of_order_is_decided_in_this_method": false}, "notes_on_the_results": {"notes": ["Both edges belong to the majority spin.", "The remaining notes are on the crystal's structure and ground state.", "The crystal's relaxation moved far from the starting structure.", "The crystal's relaxation began in space group P-3m1 with 15 atoms in the primitive cell, and didn't keep that symmetry.", "The magnetic order is undecided, since the lowest states are too close to rank with confidence.", "The gap depends on the order: in r²SCAN+U and on the same k-points, another state, with opposed spins and no net moment, has a gap that is 0.15 eV wider."]}, "run_times": {"this_property": ["HSE06 single point with band energies, 2 runs (15 atoms, 36 k-points, bands at 4 k-points, spin-polarised): 11 to 12 min each on 16 vCPUs (Intel Xeon).", "PBEsol+U single point, 2 runs (15 atoms, 16 k-points, spin-polarised): 40 s to 1.7 min each on 4 vCPUs (Intel Xeon).", "PBEsol+U search for the lowest filling of the orbitals (15 atoms, 16 k-points, spin-polarised, light settings): 5.3 min on 4 vCPUs (Intel Xeon).", "Together these used 6.8 vCPU-hours."]}}